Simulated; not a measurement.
{"formula": "ZrTi2Ni3PdAs4", "space_group": "Pm", "property": "orbital make-up of the electronic states", "method": {"name": "r²SCAN, with Löwdin's projections of the states", "program": "our DFT code", "known_error": "In our tests on 61 crystals, our DFT code and VASP agreed within 0.05 eV on a centre and 1 point on a share nine times in ten, but another choice of orbitals often changes a share by 10 to 60% of itself, and typically moves a centre by 0.1 eV, or by 0.3 for an early metal's d and 0.7 for a metal's p."}, "notes": ["Our DFT code projects the states on free atoms' orbitals, made orthogonal by Löwdin's method, and our own script averages over energy, so counts and shares are approximate.", "A shell's centre is the mean energy of the middle 80% of its filled states, over all its element's atoms, and its marks are the means around their 10% and 90% points. Its count includes its share of the bonds, so a formally empty shell has one too.", "Energies are from the Fermi level, and states are counted down to −12 eV, or −17 for Zr 4d, Ti 3d, As 4s and As 4p. A shell may have gaps between its marks, so its centre is a mean and needn't be a level. Weight in a distant band can pull a mark far out, and the centre too.", "Densities of states are of both spins, and are converged to about 5%, except beside narrow peaks and in dips. Those at the Fermi level are averaged over about 0.1 eV, so beside a steep edge they take in its tail.", "The rest of the states lies in shells that aren't named, such as most elements' outer s, or in no orbital, as between the atoms. Most metals' empty p shells aren't projected on, so their neighbours' counts and shares take in part of that weight."], "structure": {"cell": {"a": 6.415, "b": 3.761, "c": 7.124, "beta": 91.25}, "sites": [["Zr", "1a", 0, 0, 0], ["Ti", "1a", 0.4914, 0, 0.8499], ["Ti", "1b", 0.5517, 0.5, 0.4768], ["Ni", "1a", 0.4161, 0, 0.2225], ["Ni", "1a", 0.872, 0, 0.6193], ["Ni", "1b", 0.6636, 0.5, 0.1114], ["Pd", "1b", 0.1692, 0.5, 0.7199], ["As", "1a", 0.2743, 0, 0.5217], ["As", "1a", 0.7823, 0, 0.3042], ["As", "1b", 0.2944, 0.5, 0.0648], ["As", "1b", 0.7668, 0.5, 0.7918]], "relaxed_in": "r²SCAN", "starting_structure": "a calculated one from the Open Quantum Materials Database"}, "values": {"filled_shells": {"Zr 4d": {"electrons_per_atom": 3.2, "centre_eV": -3.01, "lower_mark_eV": -8.0, "upper_mark_eV": -0.7}, "Ti 3d": {"electrons_per_atom": 2.9, "centre_eV": -2.36, "lower_mark_eV": -6.2, "upper_mark_eV": -0.6}, "Ni 3d": {"electrons_per_atom": 8.9, "centre_eV": -2.32, "lower_mark_eV": -4.2, "upper_mark_eV": -1.0}, "Pd 4d": {"electrons_per_atom": 9.1, "centre_eV": -3.99, "lower_mark_eV": -5.7, "upper_mark_eV": -1.9}, "As 4s": {"electrons_per_atom": 1.6, "centre_eV": -12.26, "lower_mark_eV": -13.1, "upper_mark_eV": -8.3}, "As 4p": {"electrons_per_atom": 3.8, "centre_eV": -4.42, "lower_mark_eV": -6.5, "upper_mark_eV": -1.4}}, "states_at_the_fermi_level_per_eV_per_atom": 0.21, "mean_states_per_eV_per_atom_in_ranges_from_the_fermi_level": {"−1.5 to 0 eV": 0.65, "−0.3 to 0 eV": 0.2, "0 to 0.3 eV": 0.53, "0 to 1.5 eV": 0.73}, "shares_at_the_fermi_level_percent": {"Ti 3d": 41, "Ni 3d": 26, "Zr 4d": 13, "As 4p": 11, "Pd 4d": 3, "As 4s": 1, "the rest": 4}, "states_at_the_fermi_level_per_eV_per_atom_of_its_element": {"Zr 4d": 0.31, "Ti 3d": 0.47, "Ni 3d": 0.19, "Pd 4d": 0.073, "As 4s": 0.005, "As 4p": 0.064}}, "ground_state": {"method": "r²SCAN", "program": "our DFT code", "energy_above_hull_meV_per_atom": 36, "magnetic_order": "none"}, "notes_on_the_results": {"notes": ["Within 1.5 eV of the Fermi level the density of states, per eV and atom and averaged over about 0.1 eV, is highest (1.11) at −0.65 eV. Within 1.5 eV of the Fermi level it is lowest (0.19) at −0.05 eV."]}, "run_times": {"this_property": ["Our DFT code, r²SCAN single point with density of states (11 atoms, 300 k-points, 1,620-point k-mesh for the density of states): 2.5 min on 16 vCPUs (Intel Xeon)."]}}